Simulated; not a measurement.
{"reaction": "InCl2(OSiH3) → InCl2 + OSiH3", "what": "Loss of OSiH3 from dichloro(siloxo)indium as a radical, in the gas", "ligands": {"OSiH3": "siloxo"}, "about": "Each species is calculated as one uncharged molecule in vacuum, in its lowest form found, whatever its form in a real solid, liquid or vapour. Molecules are chosen to fill series, and some have never been made.", "series": ["Loss of OSiH3 from MCl2(OSiH3) as a radical, in the gas", "Loss of X from InCl2X as a radical, in the gas"], "method": {"program": "The DFT code, in Gaussian basis sets, with all electrons and scalar relativity (X2C).", "structures": "Shapes, conformers and spins were searched with the learned potential OrbMol-v2. The lowest few of each spin were then relaxed in PBE0-D3(BJ), which also gave the harmonic vibrations. That used x2c-TZVPPall on C and H, and the energies' basis on other atoms.", "energies": "Single points on those structures, each with a search for lower electronic states, in x2c-TZVPPall (quadruple zeta from K on) with added diffuse functions, and with no counterpoise correction. Open shells are unrestricted, and so is a singlet where that lowers it. Each species has the spin that is lowest in ωB97M-V, which is the main method. ωB97M(2) is a double hybrid.", "CCSD(T)": "On restricted Hartree–Fock orbitals, in x2c-TZVPPall, plus MP2's change on going to x2c-QZVPPall with added diffuse functions. Hf to Hg instead have cc-pwCVTZ-PP and cc-pwCVQZ-PP, with core potentials. The valence is correlated, with any shells just under it, and the rest is frozen. It isn't extrapolated to a complete basis.", "thermal_terms": "An ideal gas at 1 bar, of rigid rotors with PBE0-D3(BJ)'s unscaled harmonic vibrations. The entropy of modes under about 100 cm⁻¹ is damped by Grimme's formula. Only one conformer counts, so entropies and free energies of floppy molecules are rough. All the methods share these terms, and the spin–orbit shift.", "charges_and_bond_orders": "Intrinsic charges and spin populations come from the DFT code's own form of intrinsic atomic orbitals, and bond orders are Wiberg–Mayer indices in similar orbitals.", "spin_orbit_coupling": "Its shift is that of self-consistent two-component PBE0, in a triple-zeta basis with spin–orbit core potentials on heavy atoms. A light degenerate radical has its first-order lowering instead, and a free F, Cl or Br atom has its hydride's shift plus that lowering (an atom's from the DFT code's built-in PBE atom)."}, "check_against_measurements": "This reaction counts as unchecked, as the check had too few cases like it. On 36 measured main-group bond enthalpies (nearly all to H, halogens or alkyls, and none of them to Ga or In), ωB97M-V is off by a mean of 10 kJ/mol (3.1%), and passes the marks that were set beforehand.", "check_of_the_search": "Of 139 random reactions that were searched again, with 2.5 times the effort and other random starts, 0 of 263 species and 2 of 32 saddles came out over 4 kJ/mol lower. The largest fall in a barrier was 41 kJ/mol (13%). The reaction enthalpies moved by a mean of 0.1 kJ/mol (0.04%). That leaves out 1 whose repeat hadn't ended.", "products_less_reactants": {"enthalpy_at_298_K_kJ_per_mol": {"ωB97M-V": 355.8, "PBE0-D3(BJ)": 336.6, "r²SCAN-D4": 332.9, "ωB97M(2)": 365.4, "CCSD(T)": 365.3}, "agreement": "The 5 values agree on its sign. They span 32 kJ/mol, or 9% of ωB97M-V's.", "its_parts_kJ_per_mol": {"ωB97M-V electronic energy": 365.7, "spin–orbit shift": -0.7, "PBE0-D3(BJ) zero-point energy": -9.6, "heating to 298 K": 0.4}, "PBE0-D3(BJ)_entropy_at_298_K_J_per_mol_K": 159, "ωB97M-V_Gibbs_energy_at_1_bar_kJ_per_mol": {"298 K": 308, "500 K": 273, "700 K": 238}, "D3(BJ)_dispersion's_part_of_PBE0's_value_kJ_per_mol": 7.0}, "the_broken_bond_in_PBE0-D3(BJ)": {"ligand": "OSiH3", "distances_Å": {"In–O": 1.952}, "bond_order": 0.76, "relaxed_force_constant_N_per_m": 321, "ligand's_intrinsic_charge_e": -0.48, "ligand's_Bader_charge_e": -0.63, "electronic_energy_to_part_the_unrelaxed_fragments_kJ_per_mol": 353, "their_relaxation_afterwards_kJ_per_mol": {"the rest": -4, "the ligand": -3}}, "ceilings_on_the_rate": {"method": "A rough ceiling, as no path was searched: the equilibrium constant, times the rate at which the two products would rejoin if every collision of hard spheres 5 Å across did so, and at most kT/h. A barrier to rejoining, a change of spin or the need to line up makes the real rate lower, perhaps by powers of ten. It's the forward rate alone, in the high-pressure limit, so a small molecule at a reactor's pressure can be far slower, and a surface far faster. The rates aren't checked against measurements, and an error of 10 kJ/mol changes one 8-fold at 300 °C. The methods share their entropies, whose error can be tenfold too, and isn't in the spread.", "200 °C": {"log10_of_the_rate_per_s": {"ωB97M-V": -20.9, "PBE0-D3(BJ)": -18.8, "r²SCAN-D4": -18.4, "ωB97M(2)": -21.9, "CCSD(T)": -21.9}, "spread_across_methods_in_powers_of_ten": 3.6, "in_ωB97M-V": {"set_by": "the products' parting", "ΔH_kJ_per_mol": 354, "log10_of_the_prefactor_of_exp(−ΔH/RT)_per_s": 18.2}}, "300 °C": {"log10_of_the_rate_per_s": {"ωB97M-V": -14.0, "PBE0-D3(BJ)": -12.2, "r²SCAN-D4": -11.9, "ωB97M(2)": -14.8, "CCSD(T)": -14.8}, "spread_across_methods_in_powers_of_ten": 3.0, "in_ωB97M-V": {"set_by": "the products' parting", "ΔH_kJ_per_mol": 353, "log10_of_the_prefactor_of_exp(−ΔH/RT)_per_s": 18.2}}, "400 °C": {"log10_of_the_rate_per_s": {"ωB97M-V": -9.1, "PBE0-D3(BJ)": -7.6, "r²SCAN-D4": -7.3, "ωB97M(2)": -9.9, "CCSD(T)": -9.9}, "spread_across_methods_in_powers_of_ten": 2.5, "in_ωB97M-V": {"set_by": "the products' parting", "ΔH_kJ_per_mol": 352, "log10_of_the_prefactor_of_exp(−ΔH/RT)_per_s": 18.2}}}, "species": [{"species": "InCl2(OSiH3)", "name": "dichloro(siloxo)indium", "formula": "H3Cl2InOSi", "spin": "singlet", "starts_relaxed": {"by the learned potential": 24, "by DFT, until clearly higher": 5}, "in_PBE0-D3(BJ)": {"bonds_to_the_centre": [{"ligand": "Cl", "count": 2, "distances_Å": {"In–Cl": 2.289}, "bond_order": 0.95, "relaxed_force_constant_N_per_m": 235, "ligand's_intrinsic_charge_e": -0.34}, {"ligand": "OSiH3", "count": 1, "distances_Å": {"In–O": 1.952}, "bond_order": 0.76, "relaxed_force_constant_N_per_m": 321, "ligand's_intrinsic_charge_e": -0.48}], "angles_degrees": {"Cl–In–Cl": [122], "Cl–In–O": [119]}, "centre's_charge_e": {"intrinsic": 1.17, "Bader": 1.73}, "dipole_moment_D": 0.24, "highest_filled_level_eV": -8.84, "orbital_gap_eV": 6.06, "zero_point_energy_kJ_per_mol": 81.5, "entropy_at_298_K_J_per_mol_K": 405, "strongest_harmonic_infrared_bands_[cm⁻¹,km/mol]": [[721, 98], [952, 120], [971, 725], [2200, 231], [2227, 129]], "atoms_Å": "In 0.000 0.000 0.000; Cl 0.443 -2.139 -0.683; Cl -0.189 0.565 2.221; Si -0.539 2.997 -1.316; O -0.221 1.390 -1.354; H -0.484 3.510 -2.708; H -1.890 3.260 -0.750; H 0.460 3.722 -0.486"}}, {"species": "InCl2", "name": "indium dichloride", "formula": "Cl2In", "spin": "doublet", "⟨S²⟩_in_ωB97M-V": 0.755, "starts_relaxed": {"by the learned potential": 8, "by DFT, until clearly higher": 3}, "in_PBE0-D3(BJ)": {"bonds_to_the_centre": [{"ligand": "Cl", "count": 2, "distances_Å": {"In–Cl": 2.352}, "bond_order": 0.95, "relaxed_force_constant_N_per_m": 178, "ligand's_intrinsic_charge_e": -0.36}], "angles_degrees": {"Cl–In–Cl": [119]}, "centre's_charge_e": {"intrinsic": 0.72, "Bader": 1.12}, "centre's_intrinsic_spin_population": 0.67, "dipole_moment_D": 2.57, "highest_filled_level_eV": -7.11, "orbital_gap_eV": 2.65, "zero_point_energy_kJ_per_mol": 4.5, "entropy_at_298_K_J_per_mol_K": 312, "strongest_harmonic_infrared_bands_[cm⁻¹,km/mol]": [[320, 19], [349, 82]], "atoms_Å": "In 0.000 0.000 0.000; Cl -2.211 -0.617 0.513; Cl 1.285 -1.389 -1.397"}}, {"species": "OSiH3", "name": "siloxyl radical", "formula": "H3OSi", "smiles": "[O][SiH3]", "spin": "doublet", "⟨S²⟩_in_ωB97M-V": 0.754}], "run_times": ["search over shapes, conformers and spins, with the learned potential OrbMol-v2, 3 runs (3 to 8 atoms): 12 to 27 s each on 4 vCPUs (AMD EPYC).", "PBE0-D3(BJ) relaxations and vibrations, in the DFT code, 3 runs (3 to 8 atoms): 57 to 441 s each on 4 vCPUs (AMD EPYC).", "single points in four functionals, with PBE0's charges and bond orders, in the DFT code, 3 runs (3 to 8 atoms): 24 to 77 s each on 4 vCPUs (AMD EPYC).", "PBE0 single points without and with spin–orbit coupling, in the DFT code, 3 runs (3 to 8 atoms): 12 to 23 s each on 4 vCPUs (AMD EPYC).", "CCSD(T) in a triple-zeta basis, and MP2 in a quadruple-zeta one, in the DFT code (8 atoms): 40 s on 16 vCPUs (AMD EPYC).", "CCSD(T) in a triple-zeta basis, and MP2 in a quadruple-zeta one, in the DFT code (3 atoms): 14 s on 8 vCPUs (AMD EPYC).", "CCSD(T) in a triple-zeta basis, and MP2 in a quadruple-zeta one, in the DFT code (5 atoms): 19 s on 4 vCPUs (AMD EPYC).", "PBE0-D3(BJ) single points of the two unrelaxed fragments, in the DFT code (3 atoms): 9 s on 4 vCPUs (AMD EPYC)."]}